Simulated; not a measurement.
{"formula": "TiRhIr6", "space_group": "Fm-3m", "property": "orbital make-up of the electronic states", "method": {"name": "r²SCAN, with Löwdin's projections of the states", "program": "our DFT code", "known_error": "In our tests on 61 crystals, our DFT code and VASP agreed within 0.05 eV on a centre and 1 point on a share nine times in ten, but another choice of orbitals often changes a share by 10 to 60% of itself, and typically moves a centre by 0.1 eV, or by 0.3 for an early metal's d and 0.7 for a metal's p."}, "notes": ["Our DFT code projects the states on free atoms' orbitals, made orthogonal by Löwdin's method, and our own script averages over energy, so counts and shares are approximate.", "A shell's centre is the mean energy of the middle 80% of its filled states, over all its element's atoms, and its marks are the means around their 10% and 90% points. Its count includes its share of the bonds, so a formally empty shell has one too.", "Energies are from the Fermi level, and states are counted down to −12 eV, or −17 for Ti 3d. A shell may have gaps between its marks, so its centre is a mean and needn't be a level. Weight in a distant band can pull a mark far out, and the centre too.", "Densities of states are of both spins, and are converged to about 5%, except beside narrow peaks and in dips. Those at the Fermi level are averaged over about 0.1 eV, so beside a steep edge they take in its tail.", "The rest of the states lies in shells that aren't named, such as most elements' outer s, or in no orbital, as between the atoms. Most metals' empty p shells aren't projected on, so their neighbours' counts and shares take in part of that weight.", "These states are calculated without spin–orbit coupling, which would split Ir 5d."], "values": {"filled_shells": {"Ti 3d": {"electrons_per_atom": 2.8, "centre_eV": -3.02, "lower_mark_eV": -6.2, "upper_mark_eV": -0.6}, "Rh 4d": {"electrons_per_atom": 8.1, "centre_eV": -3.7, "lower_mark_eV": -6.5, "upper_mark_eV": -1.1}, "Ir 5d": {"electrons_per_atom": 7.9, "centre_eV": -3.68, "lower_mark_eV": -6.4, "upper_mark_eV": -1.0}}, "states_at_the_fermi_level_per_eV_per_atom": 0.67, "mean_states_per_eV_per_atom_in_ranges_from_the_fermi_level": {"−1.5 to 0 eV": 0.91, "−0.3 to 0 eV": 0.64, "0 to 0.3 eV": 0.89, "0 to 1.5 eV": 0.87}, "shares_at_the_fermi_level_percent": {"Ir 5d": 71, "Rh 4d": 13, "Ti 3d": 7, "the rest": 9}, "states_at_the_fermi_level_per_eV_per_atom_of_its_element": {"Ti 3d": 0.4, "Rh 4d": 0.68, "Ir 5d": 0.63}}, "structure": {"cell": {"a": 7.685}, "sites": [["Ti", "4a", 0, 0, 0], ["Rh", "4b", 0.5, 0.5, 0.5], ["Ir", "24d", 0, 0.25, 0.25]], "relaxed_in": "r²SCAN", "starting_structure": "a calculated one from the Open Quantum Materials Database"}, "ground_state": {"method": "r²SCAN", "program": "our DFT code", "energy_above_hull_meV_per_atom": 9, "magnetic_order": "none"}, "notes_on_the_results": {"notes": ["Within 1.5 eV of the Fermi level the density of states, per eV and atom and averaged over about 0.1 eV, is highest (1.27) at −1.40 eV. Within 1.5 eV of the Fermi level it is lowest (0.62) at −0.10 eV."]}, "run_times": {"this_property": ["Our DFT code, r²SCAN single point with density of states (8 atoms, 8×8×8 k-mesh, 15×15×15 k-mesh for the density of states): 30 s on 4 vCPUs (AMD EPYC)."]}}